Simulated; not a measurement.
{"formula": "BiMgPuO6", "space_group": "P-31c", "property": "relaxed structure and formation energy", "method": {"name": "r²SCAN", "program": "dft", "known_error": "On compounds of Pa to Cm in our tests, with or without rVV10, it missed over 50 measured formation enthalpies by 0.07 to 0.08 eV per atom and 147 volumes by 2.2% on average."}, "notes": ["A learned potential took the relaxation's first steps, and DFT finished it. No distortion of lower symmetry was looked for, except any that an order of spins or orbitals brings, so the crystal may be unstable against one.", "The values with spin–orbit coupling rest on a further run, with no atom moved and the spins started along c. All the others leave it out. With Pa to Cm we haven't tested the coupling's effect on the formation energy against measurement, and it can differ much between functionals and between programs.", "The hull is built from a list of measured and predicted phases of these elements, in the same method. Most of those were relaxed by a learned potential and then loosely by DFT, which in a few left the potential's cell as it was.", "In our tests the cohesive energies of Th to Cm missed by up to 1 eV per atom.", "Without spin–orbit coupling, which lowers free atoms of Tl, Pb, Bi and Po, the cohesive energy is too high.", "The density takes Pu's mass number as 244.", "Our list of phases has no other structure of this formula, so none was compared.", "A partly filled 5f shell has several states in r²SCAN, and a calculation can end in one that is up to 0.1 eV per atom above the lowest, with another gap and another ranking of the magnetic orders.", "The moments on plutonium are the spins alone, without the orbital moment, which opposes the spin and is usually as large or larger. The real moments on plutonium, and their order, may be quite different, or they may vanish.", "Plutonium has no stable isotope, so this crystal is radioactive.", "Its gap is called direct or indirect in the zone of the magnetic cell, which is twice as large as the crystal's primitive cell and folds its bands. r²SCAN puts the filled 5f levels of plutonium too high and the empty ones too low, so the real gap may be much wider than r²SCAN's, as it was by 1.5 to 2 eV in our tests of three dioxides.", "With spin–orbit coupling a gap in r²SCAN is usually too narrow, so it needn't be nearer the real one than the gap without.", "r²SCAN can choose the wrong magnetic order, or give one to a crystal that really has none."], "caution": "Some of these results are doubtful; see the notes after them.", "values": {"formation_energy_eV_per_atom": -2.191, "energy_above_hull_meV_per_atom": 39, "cohesive_energy_eV_per_atom": 4.89, "band_gap_eV": 1.14, "gap_is_direct": false, "least_direct_gap_eV": 1.19, "density_g_per_cm3": 7.72, "volume_Å3_per_atom": 13.7, "magnetic_order": "antiferromagnetic", "kind_of_order_is_decided_in_this_method": true, "net_moment_μB_per_formula_unit": 0.0, "formation_energy_with_spin_orbit_eV_per_atom": -2.203, "band_gap_with_spin_orbit_eV": 0.97, "dimensions_of_bonding": 3, "is_polar": false, "nearest_neighbours_Å": {"Pu–O": 2.0, "Mg–O": 2.09, "Bi–O": 2.36}, "neighbours": {"Bi": "6 O at 2.36 Å [BiO₆ octahedron]", "Mg": "6 O at 2.09 Å [MgO₆ octahedron, angles 79 to 95°]", "Pu": "6 O at 2.00 Å [PuO₆ octahedron, angles 84 to 93°]", "O": "1 Pu at 2.00 Å, 1 Mg at 2.09 Å and 1 Bi at 2.36 Å"}, "shortest_distances_of_other_pairs_Å": {"Mg–Pu": 3.1, "Bi–Mg": 3.96, "Bi–Pu": 3.96}, "lowest_mixture_of_other_formulas": [{"formula": "Bi2Mg4O9", "space_group": "P-3c1", "share_of_atoms": 0.417, "formation_energy_eV_per_atom": -2.036, "structure_is_from": "Alexandria"}, {"formula": "PuO2", "space_group": "Fm-3m", "share_of_atoms": 0.25, "formation_energy_eV_per_atom": -3.581, "structure_is_from": "the Materials Project"}, {"formula": "Bi2PuO6", "space_group": "Pca2_1", "share_of_atoms": 0.25, "formation_energy_eV_per_atom": -1.937, "structure_is_by_analogy": true}, {"formula": "O2", "space_group": "C2/m", "share_of_atoms": 0.083, "formation_energy_eV_per_atom": -0.028, "structure_is_from": "the Materials Project"}], "energy_above_that_mixture_meV_per_atom": 39}, "structure": {"cell": {"a": 5.368, "c": 9.883}, "sites": [["Bi", "2b", 0, 0, 0], ["Mg", "2c", "1/3", "2/3", 0.25], ["Pu", "2d", "2/3", "1/3", 0.25], ["O", "12i", 0.0127, 0.3635, 0.6392]], "relaxed_in": "r²SCAN", "before_relaxation": {"source": "a calculated one from the Alexandria database", "space_group": "P-31c", "cell": {"a": 5.423, "c": 9.973}, "sites": [["Bi", "2b", 0, 0, 0], ["Mg", "2c", "1/3", "2/3", 0.25], ["Pu", "2d", "2/3", "1/3", 0.25], ["O", "12i", 0.0136, 0.3634, 0.6392]]}}, "notes_on_the_results": {"notes": ["Through its 6 O, Bi shares corners with 6 Mg and 6 Pu. Through its 6 O, Mg shares edges with 3 Pu, and corners with 6 Bi. Through its 6 O, Pu shares edges with 3 Mg, and corners with 6 Bi.", "The formation energy is relative to rhombohedral Bi, hcp Mg, distorted δ-Pu (not its usual form, antiferromagnetic in r²SCAN, unlike the real metal) and O₂ molecules.", "Spin–orbit coupling changes the gap by at most a third, and on average narrows the direct gaps by under a third of the least one, so the bands are taken not to be inverted by it. Its band edges weren't searched for again with spin–orbit coupling, so its gap with that may be too wide."]}, "run_times": {"relaxation_and_ground_state": ["The learned potential PET-OMat, first guess at the structure, which DFT may not use (18 atoms): 6 s on 4 vCPUs (AMD EPYC).", "r²SCAN single point, 5 runs: from 9 s (18 atoms, 32 k-points, light settings) to 55 s (36 atoms, 16 k-points, spin-polarised, light settings) on 4 vCPUs (Intel Xeon), summing to 2.5 min.", "r²SCAN single point, 12 runs (spin-polarised): from 10 s (36 atoms, 16 k-points, light settings) to 63 s (36 atoms, 96 k-points) on 16 vCPUs, summing to 5.2 min.", "r²SCAN relaxation (18 atoms, 48 k-points, spin-polarised, 5 steps): 22 s on 16 vCPUs (Intel Xeon).", "r²SCAN single point with band energies, 3 runs (36 atoms, spin-polarised): from 15 s (16 k-points, bands at 14 k-points) to 2.4 min (96 k-points, bands at 75 k-points) on 16 vCPUs, summing to 3.3 min.", "r²SCAN+SOC single point with band energies (36 atoms, 16 k-points, bands at 14 k-points): 6.1 min on 16 vCPUs (Intel Xeon).", "Together these used 4.2 vCPU-hours."]}}